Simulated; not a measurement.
{"material": "amorphous Zr₀.₇La₀.₃O₁.₈₅ on Si", "family": "amorphous insulators on silicon, germanium and other cubic channels", "design": {"channel": "Si", "host": "Zr", "guest": "La", "share": 0.3, "nitrogen": 0}, "what": "one cell of amorphous Zr₀.₇La₀.₃O₁.₈₅", "formula": "La10Zr24O63", "method": "Quenched from the melt with the learned potential PET-MAD, which also gave the vibrations, and relaxed with its cell in r²SCAN (our DFT code). The gap with vibrations is from one snapshot, so its difference from the gap at rest is noisy. A gap is at Γ. It passes over one filled level for every 20 anions, and up to as many empty ones that are spread over fewer than ten atoms. The optical permittivity is from r²SCAN in VASP.", "check_against_measurements": {"summary": "This method failed its check, against internal photoemission from one group on 12 channels and photoemission from seven groups on silicon. Between channels, a change in the insulator's conduction edge over the channel's valence edge was 0.68 eV off (root mean square), where 0.5 was allowed and predicting no change gives 0.70. A change of insulator was 0.69 eV off for electrons, against 0.64, and 0.87 for holes, against 0.92. Without silica, both were about twice as far off as predicting no change. Against internal photoemission, the conduction edges of insulators other than silica lay 0.5 eV too low on silicon, on average, and 0.5 eV too high on germanium. Barriers for holes were 0.7 eV too high on average, and Al₂O₃'s and HfO₂'s on silicon 0.9 to 2.3 eV too high. Nine of the alloy channels weren't compared, SiGe among them. The channel's gap, which the barrier for electrons subtracts, is unchecked, as are the density, the permittivity and the bonds.", "properties": {}}, "caveats": ["By our own rule, a cell is partly crystallised if its cations' strongest Bragg peak is over half a perfect crystal's. Glassy ones have 0.15 to 0.4 of it, and some lie between.", "The hybrid's gaps of these glasses can miss those of real films by about 2 eV either way. Silica's is 9.9 eV against a measured 8.9 (Afanas'ev and Stesmans, 2000)."], "quench_ps": 13.8, "partly_crystallised": false, "density_g_cm3": 5.249, "optical_permittivity_zz": 4.107, "gap_ev": {"r2scan": 4.378, "hse06": 5.45, "dielectric_dependent_pbe0": 6.151, "dielectric_dependent_pbe0_with_vibrations": 5.865}, "cations": {"La": {"anions_around": 7.0, "median_bond_angstrom": 2.482}, "Zr": {"anions_around": 5.875, "median_bond_angstrom": 2.088}}, "largest_force_left_ev_angstrom": 0.051, "structure_from_learned_potential": {"lattice_angstrom": [[11.317, 0.0, 0.0], [0.0, 11.317, 0.0], [0.0, 0.0, 11.317]], "sites_fractional": [["O", 0.0979, 0.7384, 0.3366], ["Zr", 0.353, 0.5039, 0.1672], ["O", 0.595, 0.3119, 0.002], ["O", 0.2393, 0.2877, 0.723], ["Zr", 0.3573, 0.9021, 0.2596], ["Zr", 0.2931, 0.993, 0.9955], ["O", 0.7864, 0.3818, 0.1302], ["Zr", 0.265, 0.9403, 0.5059], ["O", 0.5939, 0.195, 0.4506], ["O", 0.3601, 0.3902, 0.0016], ["La", 0.9981, 0.7729, 0.6664], ["O", 0.678, 0.688, 0.3189], ["O", 0.5512, 0.5569, 0.9058], ["O", 0.986, 0.7796, 0.0929], ["O", 0.0914, 0.3054, 0.2352], ["La", 0.511, 0.7426, 0.0345], ["Zr", 0.2953, 0.8243, 0.7587], ["Zr", 0.456, 0.22, 0.3567], ["O", 0.4151, 0.1206, 0.9102], ["Zr", 0.6276, 0.0139, 0.1586], ["O", 0.9588, 0.5046, 0.2995], ["O", 0.4424, 0.4271, 0.7228], ["O", 0.53, 0.165, 0.196], ["La", 0.8695, 0.1506, 0.629], ["O", 0.3227, 0.5628, 0.339], ["O", 0.1105, 0.0195, 0.0155], ["O", 0.1923, 0.8122, 0.6002], ["O", 0.5051, 0.1519, 0.6954], ["O", 0.224, 0.0199, 0.8188], ["Zr", 0.8512, 0.5484, 0.8537], ["O", 0.9812, 0.5003, 0.9885], ["O", 0.1304, 0.48, 0.4834], ["La", 0.1296, 0.2555, 0.4465], ["O", 0.1389, 0.7962, 0.8359], ["O", 0.0095, 0.2004, 0.8184], ["O", 0.8668, 0.6997, 0.5228], ["O", 0.4404, 0.7483, 0.2241], ["O", 0.4505, 0.9605, 0.1161], ["O", 0.2327, 0.8649, 0.1294], ["Zr", 0.7688, 0.2286, 0.008], ["Zr", 0.3739, 0.5083, 0.8637], ["La", 0.8838, 0.4771, 0.538], ["La", 0.3334, 0.4847, 0.5557], ["O", 0.5103, 0.5815, 0.5214], ["O", 0.7557, 0.628, 0.0017], ["O", 0.7283, 0.1703, 0.8064], ["Zr", 0.8473, 0.0587, 0.3334], ["O", 0.9561, 0.2457, 0.0488], ["Zr", 0.1273, 0.5702, 0.331], ["Zr", 0.0315, 0.0282, 0.8512], ["O", 0.8853, 0.968, 0.9335], ["O", 0.9841, 0.9716, 0.6923], ["O", 0.2183, 0.1004, 0.569], ["O", 0.6153, 0.7947, 0.5113], ["O", 0.7357, 0.5514, 0.713], ["O", 0.7711, 0.3299, 0.5978], ["O", 0.3353, 0.6212, 0.0152], ["Zr", 0.654, 0.4824, 0.045], ["La", 0.5728, 0.0028, 0.5248], ["O", 0.9284, 0.1786, 0.4299], ["O", 0.2765, 0.1444, 0.1062], ["O", 0.3896, 0.8658, 0.9078], ["La", 0.1292, 0.6501, 0.9844], ["O", 0.6671, 0.9557, 0.3203], ["O", 0.7911, 0.9881, 0.5013], ["O", 0.3365, 0.3052, 0.4614], ["O", 0.894, 0.728, 0.8454], ["La", 0.6329, 0.3534, 0.7369], ["Zr", 0.9648, 0.4147, 0.1463], ["O", 0.1626, 0.5249, 0.1595], ["O", 0.3819, 0.6702, 0.7456], ["O", 0.0168, 0.0555, 0.241], ["O", 0.0173, 0.3136, 0.6095], ["O", 0.3953, 0.8292, 0.4288], ["Zr", 0.5142, 0.691, 0.3845], ["O", 0.7755, 0.3903, 0.8988], ["Zr", 0.0654, 0.873, 0.2296], ["O", 0.1966, 0.9503, 0.341], ["Zr", 0.5877, 0.0584, 0.8302], ["O", 0.1956, 0.5007, 0.83], ["O", 0.9772, 0.5129, 0.7286], ["O", 0.403, 0.0497, 0.3821], ["O", 0.7772, 0.1237, 0.177], ["Zr", 0.8411, 0.8107, 0.997], ["Zr", 0.3239, 0.1337, 0.7166], ["Zr", 0.7727, 0.8007, 0.4133], ["Zr", 0.092, 0.1627, 0.129], ["O", 0.5315, 0.5432, 0.154], ["La", 0.5913, 0.6929, 0.6905], ["O", 0.3937, 0.339, 0.2192], ["O", 0.8985, 0.8826, 0.3095], ["O", 0.62, 0.9107, 0.749], ["O", 0.3813, 0.9523, 0.6511], ["Zr", 0.4348, 0.2396, 0.0623], ["O", 0.6848, 0.8606, 0.0701], ["Zr", 0.084, 0.3608, 0.7658], ["O", 0.6489, 0.0886, 0.995]]}, "structure_after_r2scan": {"lattice_angstrom": [[11.346, 0.019, -0.094], [0.019, 11.135, -0.131], [-0.094, -0.131, 11.487]], "sites_fractional": [["O", 0.1102, 0.7412, 0.3457], ["Zr", 0.3523, 0.5151, 0.164], ["O", 0.5941, 0.3137, 0.9979], ["O", 0.244, 0.287, 0.7272], ["Zr", 0.3552, 0.9075, 0.2587], ["Zr", 0.2945, 0.9948, 0.9967], ["O", 0.7881, 0.3866, 0.1242], ["Zr", 0.2576, 0.9244, 0.5082], ["O", 0.5878, 0.2094, 0.4523], ["O", 0.3567, 0.3936, 0.9989], ["La", 0.9971, 0.7564, 0.6724], ["O", 0.6754, 0.6881, 0.3248], ["O", 0.546, 0.5637, 0.9066], ["O", 0.9834, 0.7823, 0.1003], ["O", 0.091, 0.307, 0.2351], ["La", 0.5125, 0.7472, 0.0352], ["Zr", 0.2922, 0.8247, 0.7613], ["Zr", 0.4558, 0.2317, 0.3495], ["O", 0.419, 0.1188, 0.9128], ["Zr", 0.6287, 0.0202, 0.1596], ["O", 0.9588, 0.5089, 0.2972], ["O", 0.4437, 0.4278, 0.7219], ["O", 0.5342, 0.1764, 0.1922], ["La", 0.8768, 0.1451, 0.6303], ["O", 0.3213, 0.5658, 0.3374], ["O", 0.1141, 0.022, 0.01], ["O", 0.188, 0.7987, 0.6036], ["O", 0.506, 0.1425, 0.6964], ["O", 0.2281, 0.0202, 0.8182], ["Zr", 0.8506, 0.5445, 0.8526], ["O", 0.9829, 0.4974, 0.9847], ["O", 0.127, 0.4793, 0.4812], ["La", 0.133, 0.2445, 0.4425], ["O", 0.135, 0.8086, 0.8391], ["O", 0.0153, 0.1936, 0.8153], ["O", 0.864, 0.6927, 0.5242], ["O", 0.4363, 0.7477, 0.2249], ["O", 0.45, 0.9621, 0.1177], ["O", 0.2276, 0.8711, 0.1336], ["Zr", 0.7712, 0.2303, 0.0061], ["Zr", 0.3716, 0.5084, 0.8628], ["La", 0.893, 0.4669, 0.5284], ["La", 0.3305, 0.4875, 0.5584], ["O", 0.5048, 0.5822, 0.5181], ["O", 0.7556, 0.6306, 0.9964], ["O", 0.7289, 0.1616, 0.8005], ["Zr", 0.8466, 0.0585, 0.3332], ["O", 0.9565, 0.2459, 0.0475], ["Zr", 0.13, 0.5683, 0.3309], ["Zr", 0.0345, 0.0163, 0.8487], ["O", 0.8886, 0.9665, 0.9326], ["O", 0.9812, 0.9601, 0.6903], ["O", 0.2223, 0.0934, 0.5689], ["O", 0.6123, 0.8002, 0.5128], ["O", 0.7298, 0.5528, 0.7194], ["O", 0.7779, 0.327, 0.5975], ["O", 0.331, 0.6259, 0.0131], ["Zr", 0.653, 0.485, 0.0403], ["La", 0.567, 0.0128, 0.5143], ["O", 0.9297, 0.1787, 0.4307], ["O", 0.277, 0.1502, 0.1046], ["O", 0.3853, 0.8611, 0.9109], ["La", 0.1254, 0.655, 0.9839], ["O", 0.6703, 0.9589, 0.3173], ["O", 0.7845, 0.9921, 0.5025], ["O", 0.3327, 0.3073, 0.4566], ["O", 0.9093, 0.721, 0.8557], ["La", 0.6345, 0.3479, 0.7283], ["Zr", 0.9677, 0.4189, 0.1434], ["O", 0.1596, 0.5293, 0.1578], ["O", 0.3747, 0.6659, 0.7435], ["O", 0.0123, 0.0539, 0.2354], ["O", 0.0272, 0.3072, 0.6081], ["O", 0.3933, 0.8352, 0.4269], ["Zr", 0.512, 0.6923, 0.3848], ["O", 0.7733, 0.3863, 0.8961], ["Zr", 0.0648, 0.8722, 0.239], ["O", 0.1969, 0.9624, 0.3457], ["Zr", 0.5906, 0.0526, 0.8344], ["O", 0.1931, 0.5051, 0.8277], ["O", 0.974, 0.5084, 0.7258], ["O", 0.4116, 0.0579, 0.3673], ["O", 0.7788, 0.1265, 0.1807], ["Zr", 0.841, 0.8112, 0.9994], ["Zr", 0.3254, 0.1298, 0.7172], ["Zr", 0.7713, 0.8014, 0.4212], ["Zr", 0.0908, 0.1612, 0.1274], ["O", 0.5327, 0.5461, 0.1489], ["La", 0.5836, 0.6915, 0.6923], ["O", 0.3919, 0.3488, 0.215], ["O", 0.9036, 0.8809, 0.3252], ["O", 0.6197, 0.8889, 0.7802], ["O", 0.3787, 0.9418, 0.6505], ["Zr", 0.4341, 0.2452, 0.0604], ["O", 0.688, 0.8637, 0.0742], ["Zr", 0.0863, 0.3574, 0.766], ["O", 0.654, 0.0889, 0.9959]]}, "run_times": ["r²SCAN and HSE06 on the channel's crystal in our DFT code (8 atoms): 26 s on 16 vCPUs (Intel Xeon).", "melt, quench and vibrations of the glass with PET-MAD, 6 runs (97 atoms): 1,274 to 2,112 s each on 4 vCPUs (AMD EPYC, Intel Xeon).", "r²SCAN relaxation of the glass in our DFT code, 6 runs (97 atoms): 145 to 419 s each on 16 vCPUs (AMD EPYC).", "levels of the glass in our DFT code, once with HSE06 and twice with dielectric-dependent PBE0, 6 runs (97 atoms): 240 to 477 s each on 16 vCPUs (AMD EPYC, Intel Xeon).", "melt and quench of the insulator on the channel with PET-MAD, 10 runs (218 atoms): 539 to 1,096 s each on 16 vCPUs (AMD EPYC, Intel Xeon).", "r²SCAN relaxation of the stack in our DFT code, 10 runs (218 atoms): 180 to 417 s each on 16 vCPUs (AMD EPYC, Intel Xeon)."]}